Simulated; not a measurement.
{"material": "amorphous SiO₂/largely crystalline HfO₂ with an oxide layer of 50% Be and 50% Mg, at 10.9×10¹⁴ cations/cm²", "family": "thinner and thicker dipole layers between amorphous silica and largely crystalline hafnia", "design": {"dopant": "Be", "codopant": "Mg", "share": 50, "cations": 12}, "added_cations_1e14_per_cm2": {"Be": 5.44, "Mg": 5.44}, "method": "Learned potentials made this structure. NEP89 quenched the two films, and PET-MAD relaxed them, and then, with every mass set to 25 u, melted the middle of the stack at 5000 K, held it at 3200 K for 4.5 ps, cooled it to 1400 K in 9 ps and then to 100 K, and relaxed it. r²SCAN at 500 eV (PAW, Γ point, dipole correction) then relaxed it for up to 12 steps, towards 0.12 eV/Å. Atoms tagged 0 stayed where the potentials put them, and those tagged 2 moved as one body. The undoped stacks' and crystalline oxides' values were calculated beforehand in the DFT code, with the same PAW files. A threshold shift is the vacuum step of a blank, which is the same stack with a layer of HfO₂, less this stack's. The blank's layer has as many cations as this one. What HSE06 adds to the blank is taken from a blank with eight. No cell was tested for whether bonds still join the silica to the hafnia.", "check_against_measurements": "At this dose the method failed its check. With La, Al and Y, mean shifts from the blank were 0.37 V off, where predicting no shift gives 0.29, though the three came out in the measured order. From the stack with no layer, which wasn't the check's zero, they were 0.20 V off. The measured values were interpolated or scaled from other doses, and the other elements and quantities are unchecked at this one. No measured shift was compared for Be. Measured with Mg alone, in other stacks: −0.2 V (Ritzenthaler et al., ICICDT 2015) and −0.5 V (Sato et al., VLSI Symposium 2008), both at unknown doses.", "limits": "There is no silicon channel, gate metal or fixed charge, and the layer was put at the interface by hand. The potentials have no explicit long-range electrostatics. PET-MAD's energies favour large dipoles more than r²SCAN's do, so it probably exaggerates differences between layers. The slab's free faces can set its gap. The melt's height is fixed by an assumed volume for each oxide, which the added thickness mostly repeats.", "note": "This is one small glass. Its step scatters from glass to glass by 0.6 to 1.2 V, depending on the layer, so only the mean of many is a prediction. A state's shares are as the DFT code divides it among the atoms, and another division would give other shares.", "zero_of_the_shifts": "The blank only adds HfO₂ to HfO₂, which should shift nothing, yet its vacuum step lies 0.41 ± 0.05 V from that of the stack with no layer, for an unknown cause. So the zero of these shifts is unsure by about that much, and those from the blank were mostly more negative than the measured ones. This layer's mean shift is negative from the blank and positive from the stack with no layer, so the calculation doesn't show which way it moves a threshold.", "threshold_shift_of_all_cells_V": {"mean": -0.399, "standard_error": 0.084, "cells": 128, "mean_from_the_stack_with_no_layer": 0.011}, "r2SCAN": {"vacuum_step_hafnia_less_silica_eV": -2.106, "slab_gap_eV": 4.118, "highest_filled_state_shares": {"Si": 0.01, "O": 0.94, "Hf": 0.03, "Mg": 0.01, "Be": 0.01}, "lowest_empty_state_shares": {"Si": 0.0, "O": 0.39, "Hf": 0.6, "Mg": 0.0, "Be": 0.0}, "threshold_shift_V": -0.456, "largest_force_left_eV_per_angstrom": 0.116, "dopants": {"Be": {"effective_coordination_number": 3.46, "oxygen_bond_angstrom": 1.61, "share_of_its_oxygens_on_Si": 0.6, "share_of_its_oxygens_on_Hf": 0.5}, "Mg": {"effective_coordination_number": 4.48, "oxygen_bond_angstrom": 2.03, "share_of_its_oxygens_on_Si": 0.52, "share_of_its_oxygens_on_Hf": 0.48}}, "Si_O_Si_bridges": 38, "oxygens_on_one_Si": 20, "O_O_bonds": 0}, "structure_from_the_learned_potentials": {"cell_angstrom": [10.5, 10.5, 28.0], "elements": "Si O O O O O Si Si Si O O Si O O O O Si O Si O O Si Si O O O Si O O Si O O Si Si O Si O Si O O Si Si Si O O O O O Si O O O O O O O O O Si O O O Si O Si O Si O O O Si O Hf Hf Hf O O O O O O O O O O O O Hf Hf Hf O O Hf Hf Hf O Hf Hf O Hf Hf O O O O O Hf O O O Hf Hf O Hf O O O Hf O Hf O O O O O O O O Hf O O O O O O Hf Hf Hf O Hf O O O O O Mg Mg O Mg O Mg Be O O O O O Mg O Be Be Be O O Be O Be Mg", "tags": "111000101110100101011000000101000111100011001001010100101011011010010101222211222112211111121122212121211122111121112212211112222212212122211122111111111111111111111111", "positions_angstrom": [[9.63, 0.346, 11.374], [9.042, 5.359, 9.682], [6.57, 9.092, 9.965], [1.648, 9.165, 5.415], [3.771, 7.743, 5.037], [7.476, 1.032, 5.678], [9.919, 5.041, 12.728], [8.667, 5.42, 8.091], [6.106, 2.209, 14.335], [0.306, 4.252, 11.539], [6.932, 3.741, 10.216], [5.131, 8.196, 5.824], [10.005, 0.903, 15.575], [7.151, 5.95, 7.971], [3.136, 3.356, 6.98], [7.555, 7.105, 11.25], [9.757, 3.975, 6.069], [1.27, 1.491, 17.601], [4.71, 3.02, 6.952], [2.366, 0.848, 11.059], [1.868, 4.168, 9.307], [0.182, 9.459, 6.031], [2.316, 7.725, 5.734], [6.136, 0.165, 7.7], [9.752, 8.157, 5.694], [8.655, 4.036, 7.258], [6.038, 0.501, 6.141], [0.679, 8.373, 14.744], [9.465, 2.635, 5.264], [1.809, 4.511, 10.925], [4.958, 1.707, 6.014], [1.26, 6.576, 5.314], [10.224, 6.617, 5.879], [3.111, 7.414, 11.233], [4.638, 2.353, 10.829], [5.965, 2.564, 9.829], [5.164, 1.671, 15.534], [5.891, 5.716, 6.982], [1.317, 1.88, 8.282], [0.708, 3.971, 6.786], [5.914, 10.394, 9.265], [4.3, 3.405, 12.088], [0.189, 0.71, 8.441], [9.818, 6.382, 7.45], [7.598, 2.023, 17.015], [0.458, 9.828, 7.607], [9.933, 0.17, 5.315], [4.378, 0.015, 9.626], [9.016, 1.282, 6.032], [2.227, 6.042, 11.179], [6.062, 6.858, 5.808], [10.321, 0.288, 9.912], [9.345, 1.273, 7.652], [4.539, 5.926, 7.874], [3.682, 7.575, 9.717], [2.402, 7.455, 7.344], [0.326, 10.283, 12.395], [9.585, 5.311, 5.141], [1.959, 10.186, 12.044], [2.708, 3.563, 11.891], [4.741, 8.423, 7.395], [8.683, 9.482, 11.529], [0.768, 0.451, 16.489], [5.104, 2.772, 8.497], [7.23, 8.696, 11.391], [5.697, 9.625, 5.318], [1.774, 3.389, 7.851], [4.264, 7.443, 12.345], [5.662, 4.224, 6.383], [5.027, 4.774, 12.061], [3.788, 7.325, 8.15], [6.754, 1.164, 9.899], [4.347, 4.543, 22.523], [7.847, 9.795, 22.541], [6.097, 1.878, 21.426], [7.847, 0.763, 21.149], [2.588, 7.255, 19.305], [7.283, 1.034, 14.22], [6.098, 8.501, 22.91], [4.348, 3.29, 20.938], [7.85, 8.545, 20.956], [2.741, 10.326, 13.444], [6.415, 9.08, 12.768], [6.095, 5.69, 22.956], [6.094, 0.444, 22.962], [10.013, 6.629, 12.318], [6.174, 2.417, 19.281], [4.995, 7.994, 14.166], [4.301, 8.594, 18.852], [5.99, 6.243, 17.198], [6.127, 7.332, 19.142], [4.347, 0.762, 21.141], [9.412, 6.047, 17.991], [0.718, 3.097, 18.801], [4.346, 9.797, 22.538], [0.846, 0.764, 21.142], [0.847, 4.544, 22.528], [8.013, 3.182, 18.758], [4.349, 8.542, 20.954], [6.158, 0.377, 16.827], [7.845, 4.543, 22.526], [5.9, 9.553, 15.255], [2.597, 0.447, 22.959], [7.927, 9.788, 17.202], [5.748, 9.912, 18.536], [4.835, 2.427, 13.298], [2.598, 7.133, 21.435], [9.593, 3.251, 22.902], [9.548, 1.952, 19.295], [9.066, 1.773, 11.668], [4.368, 3.062, 18.721], [0.993, 8.43, 18.816], [9.6, 8.503, 22.912], [9.198, 8.787, 16.057], [9.73, 4.514, 19.205], [4.276, 7.411, 17.296], [7.847, 6.018, 21.143], [9.596, 1.881, 21.43], [5.784, 6.564, 15.241], [9.598, 7.134, 21.436], [2.599, 5.692, 22.956], [2.131, 0.026, 15.774], [2.601, 9.822, 18.693], [8.262, 7.134, 16.718], [9.885, 3.593, 16.742], [2.598, 3.251, 22.894], [0.842, 3.291, 20.944], [9.598, 0.446, 22.963], [2.597, 1.88, 21.424], [7.846, 3.291, 20.941], [2.581, 2.209, 19.4], [9.597, 5.691, 22.956], [0.848, 6.016, 21.142], [4.172, 1.372, 17.721], [0.847, 8.542, 20.954], [8.719, 2.511, 15.435], [0.847, 9.798, 22.537], [6.098, 7.134, 21.434], [6.096, 3.249, 22.895], [1.18, 4.196, 15.649], [4.676, 4.771, 17.724], [9.502, 7.592, 19.283], [4.348, 6.016, 21.138], [2.597, 8.504, 22.908], [8.509, 9.102, 14.295], [7.512, 8.841, 18.962], [2.783, 6.054, 17.441], [3.152, 8.202, 14.845], [8.836, 3.447, 10.74], [0.671, 6.913, 17.486], [10.022, 8.49, 13.081], [7.118, 9.888, 14.067], [8.428, 4.799, 12.137], [0.198, 9.625, 17.321], [2.058, 8.635, 11.522], [2.094, 5.914, 15.454], [7.102, 3.446, 14.628], [3.313, 1.341, 14.714], [10.15, 4.409, 14.196], [2.168, 9.425, 14.664], [2.739, 0.899, 18.266], [1.87, 7.343, 15.012], [7.52, 4.959, 17.918], [2.201, 2.849, 14.922], [8.882, 6.252, 11.073], [1.87, 4.294, 17.678], [3.697, 1.04, 10.44], [6.655, 5.316, 11.417]]}, "structure_after_r2SCAN": {"cell_angstrom": [10.5, 10.5, 28.0], "elements": "Si O O O O O Si Si Si O O Si O O O O Si O Si O O Si Si O O O Si O O Si O O Si Si O Si O Si O O Si Si Si O O O O O Si O O O O O O O O O Si O O O Si O Si O Si O O O Si O Hf Hf Hf O O O O O O O O O O O O Hf Hf Hf O O Hf Hf Hf O Hf Hf O Hf Hf O O O O O Hf O O O Hf Hf O Hf O O O Hf O Hf O O O O O O O O Hf O O O O O O Hf Hf Hf O Hf O O O O O Mg Mg O Mg O Mg Be O O O O O Mg O Be Be Be O O Be O Be Mg", "tags": "111000101110100101011000000101000111100011001001010100101011011010010101222211222112211111121122212121211122111121112212211112222212212122211122111111111111111111111111", "positions_angstrom": [[9.534, 0.336, 11.345], [9.003, 5.34, 9.68], [6.458, 9.089, 9.95], [1.648, 9.165, 5.415], [3.771, 7.743, 5.037], [7.476, 1.032, 5.678], [9.838, 5.08, 12.665], [8.667, 5.42, 8.091], [5.911, 2.059, 14.279], [0.213, 4.255, 11.5], [6.82, 3.754, 10.289], [5.131, 8.196, 5.824], [9.819, 0.964, 15.401], [7.151, 5.95, 7.971], [3.136, 3.356, 6.98], [7.435, 7.081, 11.217], [9.757, 3.975, 6.069], [0.934, 1.439, 17.494], [4.71, 3.02, 6.952], [2.275, 0.843, 11.034], [1.84, 4.17, 9.299], [0.182, 9.459, 6.031], [2.316, 7.725, 5.734], [6.136, 0.165, 7.7], [9.752, 8.157, 5.694], [8.655, 4.036, 7.258], [6.038, 0.501, 6.141], [0.582, 8.318, 14.648], [9.465, 2.635, 5.264], [1.721, 4.509, 10.904], [4.958, 1.707, 6.014], [1.26, 6.576, 5.314], [10.224, 6.617, 5.879], [3.008, 7.406, 11.19], [4.513, 2.369, 10.807], [5.881, 2.566, 9.867], [5.017, 1.547, 15.525], [5.891, 5.716, 6.982], [1.317, 1.88, 8.282], [0.708, 3.971, 6.786], [5.833, 10.408, 9.251], [4.162, 3.34, 12.122], [0.189, 0.71, 8.441], [9.818, 6.382, 7.45], [7.411, 1.89, 16.938], [0.458, 9.828, 7.607], [9.933, 0.17, 5.315], [4.286, 0.046, 9.56], [9.016, 1.282, 6.032], [2.122, 6.042, 11.149], [6.062, 6.858, 5.808], [10.25, 0.282, 9.896], [9.345, 1.273, 7.652], [4.539, 5.926, 7.874], [3.647, 7.562, 9.712], [2.402, 7.455, 7.344], [0.226, 10.265, 12.362], [9.585, 5.311, 5.141], [1.86, 10.177, 12.011], [2.584, 3.559, 11.894], [4.741, 8.423, 7.395], [8.569, 9.478, 11.519], [0.488, 0.399, 16.356], [5.104, 2.772, 8.497], [7.122, 8.673, 11.362], [5.697, 9.625, 5.318], [1.774, 3.389, 7.851], [4.156, 7.376, 12.302], [5.662, 4.224, 6.383], [4.945, 4.673, 12.237], [3.788, 7.325, 8.15], [6.654, 1.158, 9.956], [3.984, 4.374, 22.418], [7.484, 9.626, 22.436], [5.734, 1.709, 21.322], [7.484, 0.594, 21.044], [2.166, 7.089, 19.114], [7.101, 0.904, 14.169], [5.736, 8.332, 22.806], [3.985, 3.121, 20.833], [7.488, 8.376, 20.851], [2.626, 10.291, 13.421], [6.303, 9.008, 12.744], [5.732, 5.521, 22.851], [5.731, 0.275, 22.858], [9.913, 6.654, 12.236], [5.816, 2.212, 19.166], [4.835, 7.916, 14.12], [3.962, 8.515, 18.754], [5.702, 6.122, 17.12], [5.751, 7.156, 19.114], [3.984, 0.593, 21.036], [9.02, 5.775, 17.831], [0.373, 2.99, 18.737], [3.983, 9.628, 22.433], [0.484, 0.595, 21.037], [0.484, 4.375, 22.424], [7.652, 3.005, 18.705], [3.986, 8.373, 20.85], [6.022, 0.222, 16.765], [7.482, 4.374, 22.422], [5.768, 9.42, 15.224], [2.234, 0.278, 22.854], [7.755, 9.643, 17.173], [5.47, 9.737, 18.416], [4.612, 2.259, 13.281], [2.236, 6.964, 21.331], [9.23, 3.082, 22.797], [9.215, 1.804, 19.196], [8.976, 1.765, 11.654], [4.015, 2.889, 18.608], [0.607, 8.286, 18.673], [9.237, 8.334, 22.807], [8.994, 8.499, 16.099], [9.332, 4.365, 19.176], [4.016, 7.318, 17.223], [7.484, 5.849, 21.038], [9.233, 1.712, 21.326], [5.529, 6.425, 15.167], [9.235, 6.965, 21.332], [2.236, 5.522, 22.851], [1.88, -0.027, 15.71], [2.232, 9.696, 18.626], [7.722, 7.033, 16.852], [9.583, 3.691, 16.647], [2.235, 3.082, 22.789], [0.479, 3.122, 20.84], [9.235, 0.277, 22.858], [2.234, 1.711, 21.32], [7.483, 3.122, 20.836], [2.227, 2.065, 19.313], [9.234, 5.522, 22.852], [0.486, 5.847, 21.037], [3.784, 1.232, 17.609], [0.484, 8.372, 20.85], [8.498, 2.478, 15.371], [0.484, 9.629, 22.432], [5.735, 6.964, 21.33], [5.733, 3.08, 22.791], [0.984, 4.194, 15.624], [4.341, 4.632, 17.665], [9.215, 7.335, 19.215], [3.985, 5.847, 21.033], [2.234, 8.334, 22.804], [8.367, 8.928, 14.33], [7.209, 8.559, 18.835], [2.677, 5.863, 17.434], [3.018, 8.163, 14.812], [8.732, 3.445, 10.734], [-0.028, 7.01, 17.103], [9.894, 8.487, 13.055], [6.991, 9.754, 14.052], [8.34, 4.807, 12.13], [-0.1, 9.599, 17.207], [1.978, 8.639, 11.461], [1.941, 5.893, 15.527], [6.879, 3.331, 14.528], [3.124, 1.294, 14.747], [10.063, 4.49, 14.14], [1.992, 9.364, 14.6], [2.367, 0.779, 18.169], [1.74, 7.3, 14.993], [7.157, 4.738, 17.799], [2.067, 2.851, 14.984], [8.766, 6.246, 11.022], [1.497, 4.29, 17.711], [3.594, 1.047, 10.395], [6.527, 5.298, 11.53]]}, "run_times": ["melt and quench of 2 cells with the learned potential PET-MAD, 64 runs (168 atoms): 2,767 to 6,503 s each on 4 vCPUs (AMD EPYC, Intel Xeon).", "r²SCAN relaxation, 128 runs (168 atoms): 121 to 727 s each on 16 vCPUs (AMD EPYC, Intel Xeon).", "HSE06 single point, 4 runs (168 atoms): 395 to 955 s each on 16 vCPUs (AMD EPYC, Intel Xeon)."]}